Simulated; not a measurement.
{"formula": "MgCu2Au6", "space_group": "C2/m", "property": "orbital make-up of the electronic states", "method": {"name": "r²SCAN, with Löwdin's projections of the states", "program": "our DFT code", "known_error": "In our tests on 61 crystals, our DFT code and VASP agreed within 0.05 eV on a centre and 1 point on a share nine times in ten, but another choice of orbitals often changes a share by 10 to 60% of itself, and typically moves a centre by 0.1 eV, or by 0.3 for an early metal's d and 0.7 for a metal's p."}, "notes": ["Our DFT code projects the states on free atoms' orbitals, made orthogonal by Löwdin's method, and our own script averages over energy, so counts and shares are approximate.", "A shell's centre is the mean energy of the middle 80% of its filled states, over all its element's atoms, and its marks are the means around their 10% and 90% points. Its count includes its share of the bonds, so a formally empty shell has one too.", "Energies are from the Fermi level, and states are counted down to −12 eV. A shell may have gaps between its marks, so its centre is a mean and needn't be a level. Weight in a distant band can pull a mark far out, and the centre too.", "Densities of states are of both spins, and are converged to about 5%, except beside narrow peaks and in dips. Those at the Fermi level are averaged over about 0.1 eV, so beside a steep edge they take in its tail.", "These states are calculated without spin–orbit coupling, which would split Au 5d."], "caution": "Some of these results are doubtful; see the notes after them.", "values": {"filled_shells": {"Cu 3d": {"electrons_per_atom": 9.8, "centre_eV": -2.45, "lower_mark_eV": -4.1, "upper_mark_eV": -1.8}, "Au 5d": {"electrons_per_atom": 9.8, "centre_eV": -4.7, "lower_mark_eV": -6.5, "upper_mark_eV": -2.6}}, "states_at_the_fermi_level_per_eV_per_atom": 0.26, "mean_states_per_eV_per_atom_in_ranges_from_the_fermi_level": {"−1.5 to 0 eV": 0.31, "−0.3 to 0 eV": 0.26, "0 to 0.3 eV": 0.25, "0 to 1.5 eV": 0.26}, "shares_at_the_fermi_level_percent": {"Au 5d": 18, "Cu 3d": 9, "the rest": 73}, "states_at_the_fermi_level_per_eV_per_atom_of_its_element": {"Cu 3d": 0.099, "Au 5d": 0.07}}, "structure": {"cell": {"a": 8.779, "b": 4.084, "c": 8.421, "beta": 105.46}, "sites": [["Mg", "2a", 0, 0, 0], ["Cu", "4i", 0.3242, 0, 0.7694], ["Au", "4i", 0.0016, 0, 0.3185], ["Au", "4i", 0.3333, 0, 0.4435], ["Au", "4i", 0.337, 0, 0.1014]], "relaxed_in": "r²SCAN", "starting_structure": "a calculated one from the Alexandria database"}, "ground_state": {"method": "r²SCAN", "program": "our DFT code", "energy_above_hull_meV_per_atom": 43, "magnetic_order": "none"}, "notes_on_the_results": {"notes": ["Within 1.5 eV of the Fermi level the density of states, per eV and atom and averaged over about 0.1 eV, is highest (0.35) at −1.35 eV. Within 1.5 eV of the Fermi level it is lowest (0.24) at +0.25 eV.", "The rest of the states lies in shells that aren't named, such as most elements' outer s, or in no orbital, as between the atoms. At the Fermi level it is so large that the named shells are a poor description. Most metals' empty p shells aren't projected on, so their neighbours' counts and shares take in part of that weight."]}, "run_times": {"this_property": ["Our DFT code, r²SCAN single point with density of states (9 atoms, 500 k-points, 2,592-point k-mesh for the density of states): 41 s on 16 vCPUs (AMD EPYC)."]}}